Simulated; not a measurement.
{"formula": "Zr4InGaN2", "space_group": "P-6m2", "property": "relaxed structure and formation energy", "method": {"name": "r²SCAN", "program": "dft", "known_error": "On compounds other than oxides and halides in our tests, it missed measured formation enthalpies by 0.06 eV per atom and volumes by 1.6% on average. Its competing phases and elements may have used any of our builds. Put on one zero, their energies agreed within 0.13 meV per atom in nine of ten, but about one magnetic run in fifty ended in another state."}, "notes": ["A learned potential took the relaxation's first steps, and DFT finished it. No distortion of lower symmetry was looked for, except any that an order of spins or orbitals brings, so the crystal may be unstable against one.", "The hull is built from a list of measured and predicted phases of these elements, in the same method. Most of those were relaxed by a learned potential and then loosely by DFT, which in a few left the potential's cell as it was.", "In our tests the cohesive energies of 22 transition metals missed by 0.4 eV per atom on average, and a compound carries its elements' errors in proportion.", "The states at the Fermi level are averaged over about 0.1 eV.", "A label such as Zr1 counts that element's sites, in the structure's order.", "Our list of phases has no other structure of this formula, so none was compared."], "structure": {"cell": {"a": 3.28, "c": 14.408}, "sites": [["Zr", "2g", 0, 0, 0.3469], ["Zr", "2h", "1/3", "2/3", 0.1722], ["In", "1a", 0, 0, 0], ["Ga", "1d", "1/3", "2/3", 0.5], ["N", "2i", "2/3", "1/3", 0.2593]], "relaxed_in": "r²SCAN", "before_relaxation": {"source": "a calculated one from the Open Quantum Materials Database", "space_group": "P-6m2", "cell": {"a": 3.289, "c": 14.455}, "sites": [["Zr", "2g", 0, 0, 0.3456], ["Zr", "2h", "1/3", "2/3", 0.171], ["In", "1a", 0, 0, 0], ["Ga", "1d", "1/3", "2/3", 0.5], ["N", "2i", "2/3", "1/3", 0.2578]]}}, "values": {"formation_energy_eV_per_atom": -1.247, "energy_above_hull_meV_per_atom": 36, "cohesive_energy_eV_per_atom": 5.94, "band_gap_eV": 0.0, "states_at_fermi_level_per_eV_per_atom": 0.29, "unenhanced_sommerfeld_coefficient_mJ_per_K2_per_mol_of_atoms": 0.67, "density_g_per_cm3": 7.14, "volume_Å3_per_atom": 16.78, "magnetic_order": "none", "dimensions_of_bonding": 3, "is_polar": false, "nearest_neighbours_Å": {"Zr–N": 2.27, "Zr–Ga": 2.91, "Zr–In": 3.12}, "neighbours": {"Zr1": "3 N at 2.28 Å, 3 Ga at 2.91 Å and 9 Zr (3 at 3.15 and 6 at 3.28 Å)", "Zr2": "3 N at 2.27 Å, 3 In at 3.12 Å and 9 Zr (3 at 3.15 and 6 at 3.28 Å)", "In": "6 Zr at 3.12 Å and 6 In at 3.28 Å [anticuboctahedron]", "Ga": "6 Zr at 2.91 Å and 6 Ga at 3.28 Å [anticuboctahedron]", "N": "6 Zr (3 at 2.27 and 3 at 2.28 Å) [NZr₆ octahedron]"}, "lowest_mixture_of_other_formulas": [{"formula": "InZr4N3", "space_group": "P6_3/mmc", "share_of_atoms": 0.5, "formation_energy_eV_per_atom": -1.591, "structure_is_from": "OQMD"}, {"formula": "ZrGa", "space_group": "I4_1/amd", "share_of_atoms": 0.25, "formation_energy_eV_per_atom": -0.724, "structure_is_from": "the Materials Project"}, {"formula": "Zr2InN", "space_group": "P6_3/mmc", "share_of_atoms": 0.25, "formation_energy_eV_per_atom": -1.223, "structure_is_from": "the Materials Project"}], "energy_above_that_mixture_meV_per_atom": 36}, "notes_on_the_results": {"notes": ["Through its 3 N, each Zr shares edges with 3 Zr, and corners with 9 Zr (Zr–N–Zr 92 to 180°). That count leaves out In and Ga.", "The formation energy is relative to ω-Zr (lower in r²SCAN than its usual form), tetragonal In, α-Ga and N₂ molecules.", "No lower state came from starting with parallel spins.", "Its electrons could fill whole bands, but these overlap the next by at least 1.32 eV."]}, "run_times": {"relaxation_and_ground_state": ["The learned potential PET-MAD, first guess at the structure, which DFT may not use (8 atoms): 12 s on 4 vCPUs (AMD EPYC).", "r²SCAN single point, 5 runs (8 atoms): from 8 s (363 k-points, light settings) to 17 s (900 k-points) on 4 vCPUs (AMD EPYC), summing to 65 s.", "r²SCAN relaxation (8 atoms, 363 k-points, 5 steps): 15 s on 4 vCPUs (AMD EPYC).", "r²SCAN relaxation (8 atoms, 900 k-points, 4 steps): 11 s on 16 vCPUs (AMD EPYC).", "r²SCAN single point with band energies (8 atoms, 432 k-points, bands at 150 k-points): 25 s on 4 vCPUs (AMD EPYC).", "Together these used 11 vCPU-minutes."]}}